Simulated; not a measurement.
{"formula": "NaSrAs", "space_group": "P-62m", "property": "electronic permittivity and Born charges", "method": {"name": "HSE06 perturbation theory, with the ions held, on the structure from r²SCAN+rVV10", "program": "dft", "known_error": "In our tests of HSE06 on 19 crystals without moments, the electronic permittivity was typically 2% from the measured one, and at worst 35% too low."}, "notes": ["The indices and the reflectance, at normal incidence, hold well below the gap and above the vibrations, and the polarisability is by Clausius and Mossotti's relation. A single permittivity is a mean over directions, and the single index and the reflectance follow from the mean electronic permittivity. The principal indices are listed lowest first, and the birefringence is their spread.", "Tensors have x along a and y in the plane of a and b, and a Born tensor is that of the atom at its site's listed position, with a row for each direction of the field. An element's sites are numbered in the structure's order.", "The structure's stability wasn't tested in HSE06.", "The remaining notes are on the crystal's structure and ground state.", "The gap in r²SCAN+rVV10 is typically 20 to 30% too narrow, by our tests."], "caution": "Some of these results are doubtful; see the notes after them.", "values": {"electronic_permittivity": 7.3, "refractive_index": 2.7, "principal_refractive_indices": [2.694, 2.705, 2.705], "birefringence": 0.011, "reflectance_below_the_gap": 0.211, "electronic_polarisability_Å3_per_formula_unit": 12.9, "electronic_permittivity_tensor": [[7.32, 0, 0], [0, 7.32, 0], [0, 0, 7.26]], "born_charges_e": [{"site": "Na", "mean": 0.92, "tensor": [[1.04, 0, 0], [0, 0.91, 0], [0, 0, 0.8]]}, {"site": "Sr", "mean": 2.19, "tensor": [[2.0, 0, 0], [0, 2.21, 0], [0, 0, 2.37]]}, {"site": "As1", "mean": -2.97, "tensor": [[-3.28, 0, 0], [0, -3.28, 0], [0, 0, -2.36]]}, {"site": "As2", "mean": -3.18, "tensor": [[-2.99, 0.12, 0], [-0.12, -2.99, 0], [0, 0, -3.57]]}]}, "structure": {"cell": {"a": 7.79, "c": 4.57}, "sites": [["Na", "3f", 0.2416, 0, 0], ["Sr", "3g", 0.5842, 0, 0.5], ["As", "1b", 0, 0, 0.5], ["As", "2c", "1/3", "2/3", 0]], "relaxed_in": "r²SCAN+rVV10", "starting_structure": "a measured one from the Crystallography Open Database"}, "ground_state": {"method": "r²SCAN+rVV10", "program": "dft", "energy_above_hull_meV_per_atom": 0, "magnetic_order": "none"}, "notes_on_the_results": {"notes": ["Where the gap without exact exchange is narrow or closed, as it is here, HSE06's electronic permittivity can be far off."]}, "run_times": {"this_property": ["HSE06 single point (9 atoms, 45 k-points): 16 s on 16 vCPUs (AMD EPYC).", "HSE06 DFPT permittivity and Born charges with their ground state (9 atoms, 45 k-points, 768-point k-mesh for the field's response in a reduced basis, 1,400-point k-mesh for the sum of the electric susceptibility, 12-point k-mesh for the exact exchange in that response): 8.8 min on 32 vCPUs (AMD EPYC).", "Together these used 4.8 vCPU-hours."]}}